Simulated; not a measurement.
{"formula": "AuInSe2", "space_group": "I-42m", "property": "dielectric response", "method": {"name": "r²SCAN perturbation theory for the field, and r²SCAN+rVV10 finite displacements for the vibrations, at 0 K", "program": "dft", "known_error": "In our tests against measurements, in r²SCAN, electronic permittivities over 5, in transition metals' compounds, were typically 16% too high (12 crystals), and static ones under 20 in those compounds were 13% off (10, mostly measured at room temperature)."}, "notes": ["The indices and the reflectance, at normal incidence, hold well below the gap and above the vibrations, and the polarisability is by Clausius and Mossotti's relation. A single permittivity is a mean over directions, and the single index and the reflectance follow from the mean electronic permittivity. The principal indices are listed lowest first, and the birefringence is their spread.", "Tensors have x along a and y in the plane of a and b, and a Born tensor is that of the atom at its site's listed position, with a row for each direction of the field.", "The listed frequencies are harmonic, at Γ and transverse, with each degenerate set given once. Stability away from Γ wasn't calculated.", "The static permittivity is for a cell that keeps its shape, so it leaves out any part from a piezoelectric strain.", "The values leave out spin–orbit coupling.", "The remaining notes are on the crystal's structure and ground state.", "The gap in r²SCAN+rVV10 is typically 20 to 30% too narrow, by our tests.", "With spin–orbit coupling a gap in r²SCAN+rVV10 is usually too narrow, so it needn't be nearer the real one than the gap without."], "values": {"static_permittivity": 10.3, "electronic_permittivity": 6.92, "ionic_permittivity": 3.42, "refractive_index": 2.63, "principal_refractive_indices": [2.526, 2.682, 2.682], "birefringence": 0.156, "reflectance_below_the_gap": 0.202, "electronic_polarisability_Å3_per_formula_unit": 17.6, "static_permittivity_tensor": [[11.9, 0, 0], [0, 11.9, 0], [0, 0, 7.17]], "electronic_permittivity_tensor": [[7.19, 0, 0], [0, 7.19, 0], [0, 0, 6.38]], "born_charges_e": [{"site": "Au", "mean": 0.34, "tensor": [[0.35, -0.56, 0], [-0.56, 0.35, 0], [0, 0, 0.32]]}, {"site": "In", "mean": 2.73, "tensor": [[3.07, -0.63, 0], [0.63, 3.07, 0], [0, 0, 2.04]]}, {"site": "Se", "mean": -1.53, "tensor": [[-1.71, 0.55, -0.23], [0.55, -1.71, -0.23], [-0.07, -0.07, -1.18]]}], "infrared_active_frequencies_cm-1": [38, 57, 64, 76, 176, 177, 200, 224, 237], "permittivity_that_each_adds": [1.01, 0.67, 0.02, 0.01, 0.57, 0.83, 0.17, 0.08, 0.05], "other_optical_frequencies_cm-1": [51, 93, 154, 164, 192, 206], "highest_polar_longitudinal_frequency_cm-1": 239}, "structure": {"cell": {"a": 5.805, "c": 13.158}, "sites": [["Au", "4e", 0, 0, 0.1083], ["In", "4d", 0, 0.5, 0.25], ["Se", "8i", 0.2061, 0.2061, 0.3745]], "relaxed_in": "r²SCAN+rVV10", "starting_structure": "a calculated one from the Open Quantum Materials Database"}, "ground_state": {"method": "r²SCAN+rVV10", "program": "dft", "energy_above_hull_meV_per_atom": 16, "magnetic_order": "none"}, "notes_on_the_results": {"notes": ["Of the 3.42 that the ions add to the mean permittivity, 1.01 comes from the vibration at 38 cm⁻¹ (kinetic energy 56% Au, 32% Se and 12% In), 0.83 from that at 177 cm⁻¹ (57% Se and 40% In) and 0.67 from that at 57 cm⁻¹ (58% Au, 29% In and 13% Se). The polar vibrations' mean frequency, weighted by what each adds and taken over inverse squares, is 60 cm⁻¹.", "The lowest optical vibration's kinetic energy is 56% Au, 32% Se and 12% In, and the highest one's 58% Se and 39% Au."]}, "run_times": {"this_property": ["r²SCAN+rVV10 finite-difference Γ-point phonons with their ground state (8 atoms, 75 k-points): 36 s on 16 vCPUs (AMD EPYC).", "r²SCAN DFPT permittivity and Born charges with their ground state (8 atoms, 75 k-points, further k-points of its own for the field's response): 35 s on 16 vCPUs (AMD EPYC).", "Together these used 19 vCPU-minutes."]}}